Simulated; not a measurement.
{"formula": "Ir3PdSn4", "space_group": "P2/m", "property": "relaxed structure and formation energy", "method": {"name": "r²SCAN", "program": "our DFT code", "known_error": "On alloys and other crystals with few anions or none in our tests, it missed measured formation enthalpies by 0.05 eV per atom and volumes by 1.5% on average. Its competing phases and elements may have used any of our builds. Put on one zero, their energies agreed within 0.13 meV per atom in nine of ten, but about one magnetic run in fifty ended in another state."}, "notes": ["A learned potential took the relaxation's first steps, and DFT finished it. No distortion of lower symmetry was looked for, except any that an order of spins or orbitals brings, so the crystal may be unstable against one.", "The values with spin–orbit coupling rest on a further run, with no atom moved. All the others leave it out. In our tests on six compounds, our DFT code and VASP differed by 0.01 eV per atom on average in the coupling's effect on the formation energy.", "The hull is built from a list of measured and predicted phases of these elements, in the same method. Most of those were relaxed by a learned potential and then loosely by DFT, which in a few left the potential's cell as it was.", "In our tests the cohesive energies of 22 transition metals missed by 0.4 eV per atom on average, and a compound carries its elements' errors in proportion.", "The states at the Fermi level are averaged over about 0.1 eV.", "A label such as Ir1 counts that element's sites, in the structure's order.", "The formation energy is relative to fcc Ir, fcc Pd (ferromagnetic in r²SCAN, unlike the real metal; the moments lower that metal by about 10 meV per Pd atom) and grey Sn.", "Our list of phases has no other structure of this formula, so none was compared.", "r²SCAN puts grey tin, the reference for Sn, about 0.1 eV per atom too far below white tin, the metal (against the real difference in Mehl et al., arXiv:2010.07168). So a metal's formation energy can be about 0.1 eV too high for each Sn atom, as our fit to measured intermetallics also finds, with a wide scatter. That changes its energy above the hull only where elemental Sn is a competing phase."], "structure": {"cell": {"a": 5.619, "b": 4.014, "c": 6.955, "beta": 90.12}, "sites": [["Ir", "1a", 0, 0, 0], ["Ir", "1d", 0.5, 0, 0], ["Ir", "1f", 0, 0.5, 0.5], ["Pd", "1h", 0.5, 0.5, 0.5], ["Sn", "2m", 0.2406, 0, 0.6703], ["Sn", "2n", 0.2474, 0.5, 0.1639]], "relaxed_in": "r²SCAN", "before_relaxation": {"source": "a guess, made by putting other elements into another crystal's structure, and relaxing or resizing it with learned potentials", "space_group": "P2/m", "cell": {"a": 5.641, "b": 4.053, "c": 6.861, "beta": 90.09}, "sites": [["Ir", "1a", 0, 0, 0], ["Ir", "1d", 0.5, 0, 0], ["Ir", "1f", 0, 0.5, 0.5], ["Pd", "1h", 0.5, 0.5, 0.5], ["Sn", "2m", 0.2418, 0, 0.6662], ["Sn", "2n", 0.2469, 0.5, 0.1608]]}}, "values": {"formation_energy_eV_per_atom": -0.326, "energy_above_hull_meV_per_atom": 0, "cohesive_energy_eV_per_atom": 5.14, "band_gap_eV": 0.0, "states_at_fermi_level_per_eV_per_atom": 0.4, "unenhanced_sommerfeld_coefficient_mJ_per_K2_per_mol_of_atoms": 0.93, "density_g_per_cm3": 12.26, "volume_Å3_per_atom": 19.61, "magnetic_order": "none", "formation_energy_with_spin_orbit_eV_per_atom": -0.307, "band_gap_with_spin_orbit_eV": 0.0, "states_at_fermi_level_with_spin_orbit_per_eV_per_atom": 0.42, "dimensions_of_bonding": 3, "is_polar": false, "nearest_neighbours_Å": {"Ir–Sn": 2.66, "Pd–Sn": 2.73}, "neighbours": {"Ir1": "6 Sn (2 at 2.66 and 4 at 2.69 Å) and 2 Ir at 2.81 Å", "Ir2": "6 Sn at 2.71 Å and 2 Ir at 2.81 Å", "Ir3": "6 Sn (4 at 2.69 and 2 at 2.72 Å) and 2 Pd at 2.81 Å", "Pd": "6 Sn (2 at 2.73 and 4 at 2.75 Å) and 2 Ir at 2.81 Å", "Sn1": "4 Ir (1 at 2.66, 2 at 2.69 and 1 at 2.71 Å) and 2 Pd at 2.75 Å", "Sn2": "5 Ir (2 at 2.69, 2 at 2.71 and 1 at 2.72 Å) and 1 Pd at 2.73 Å"}, "shortest_distances_of_other_pairs_Å": {"Sn–Sn": 3.59}, "lowest_mixture_of_other_formulas": [{"formula": "IrSn", "space_group": "P6_3/mmc", "share_of_atoms": 0.5, "formation_energy_eV_per_atom": -0.253, "structure_is_from": "the Materials Project"}, {"formula": "IrPdSn2", "space_group": "Pmc2_1", "share_of_atoms": 0.5, "formation_energy_eV_per_atom": -0.39, "structure_is_by_analogy": true}], "energy_above_that_mixture_meV_per_atom": -5}, "notes_on_the_results": {"notes": ["The relaxed crystal is itself among the listed phases, one built by analogy with a form of Ir₃PdGe₄.", "No lower state came from starting with parallel spins."]}, "run_times": {"relaxation_and_ground_state": ["The learned potential PET-MAD, first guess at the structure, which DFT may not use (8 atoms): 17 s on 4 vCPUs (AMD EPYC).", "Our DFT code, r²SCAN single point, 4 runs (8 atoms): from 9 s (200 k-points, light settings) to 19 s (200 k-points, spin-polarised, light settings) on 4 vCPUs (AMD EPYC), summing to 54 s.", "Our DFT code, r²SCAN single point (8 atoms, 540 k-points): 9 s on 16 vCPUs (AMD EPYC).", "Our DFT code, r²SCAN relaxation, 2 runs (8 atoms): 11 s (240 k-points, 5 steps) and 15 s (540 k-points, 4 steps) on 16 vCPUs (AMD EPYC).", "Our DFT code, r²SCAN single point with band energies (8 atoms, 280 k-points, bands at 393 k-points): 13 s on 16 vCPUs (AMD EPYC).", "Our DFT code, r²SCAN single point with density of states (8 atoms, 120 k-points, 960-point k-mesh for the density of states): 14 s on 16 vCPUs (AMD EPYC).", "Our DFT code, r²SCAN+SOC single point with density of states (8 atoms, 120 k-points, 960-point k-mesh for the density of states): 38 s on 16 vCPUs (AMD EPYC).", "Together these used 31 vCPU-minutes."]}}